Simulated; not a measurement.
{"formula": "Y2CoAuC", "space_group": "P4/mmm", "property": "Mössbauer parameters", "of": {"nucleus": "197Au"}, "method": {"name": "r²SCAN", "program": "dft", "known_error": "Those of linear gold(I) were 11 to 38% too small, and those of square-planar gold(III) up to 1.9 mm/s off, most of all where the measured one is near zero. These runs use the DFT code's usual PAW data, as the ground state did."}, "notes": ["The hyperfine field rests on the calculated magnetic order, leaves out its orbital and dipolar parts, which can be as large, and isn't given as a value. It has hardly been tested at this nucleus, and may be several times off.", "Spin–orbit coupling is left out, which can move the gradients at and beside Au. In our tests it moved some heavy elements' by next to nothing, and Bi's in Bi₂Se₃ by over half.", "The gradients are those of the magnetic state, whose order, uneven filling of the orbitals or slight distortion can give a site a gradient or an asymmetry that the structure's symmetry forbids.", "The line was fitted to shifts from −1.47 to +2.45 mm/s, so one outside that range may be further off.", "The remaining notes are on the crystal's structure and ground state.", "r²SCAN can give a metal moments that are too large, or that the real one lacks, and can choose the wrong order."], "caution": "Some of these results are doubtful; see the notes after them.", "values": {"sites": {"Au": {"isomer_shift_mm_per_s": null, "quadrupole_splitting_mm_per_s": -0.1, "contact_hyperfine_field_T": null}}}, "structure": {"cell": {"a": 5.004, "c": 3.631}, "sites": [["Y", "2e", 0, 0.5, 0.5], ["Co", "1a", 0, 0, 0], ["Au", "1c", 0.5, 0.5, 0], ["C", "1b", 0, 0, 0.5]], "relaxed_in": "r²SCAN", "starting_structure": "a calculated one from the Open Quantum Materials Database"}, "ground_state": {"method": "r²SCAN", "program": "dft", "energy_above_hull_meV_per_atom": 0, "magnetic_order": "antiferromagnetic"}, "notes_on_the_results": {"notes": ["The parameters are for atoms at rest. Velocities are for the γ ray of 77.3 keV. The splitting has the sign of eQVzz, for the ground level's tabulated quadrupole moment Q of +547 mb (Stone, IAEA, INDC(NDS)-0833, 2021).", "At Au the isomer shift comes out as +6.14 mm/s.", "At Au, a coarser mesh of k-points changes the quadrupole splitting by 0.06 mm/s.", "So its gradient, in 10²¹ V/m², isn't given as a value: Vzz = −0.90 along c and η = 0.", "At Au the calculation gives a contact hyperfine field of size 27.0 T.", "By Löwdin's projections in the DFT code, Au's d orbitals hold 9.62 electrons, and dxy + dx²−y² − (dxz + dyz)/2 − dz² is +0.02, with z along the axis of Vzz. These counts move charge from anions to cations, so they compare only between sites with like neighbours, and to about 0.03 electron. A positive imbalance makes Vzz more positive, but uneven p orbitals, which aren't counted, often outweigh it.", "The isomer shift is against a source in Pt, from the density at the nucleus by a straight line that is fitted to the measured shifts of 12 sites. It misses those by nearly a fifth of their range, so the shift isn't given as a value."]}, "run_times": {"this_property": ["r²SCAN single point with electric field gradients (10 atoms, 2,048 k-points, spin-polarised): 50 s on 16 vCPUs (Intel Xeon).", "r²SCAN single point with electric field gradients on a coarser k-mesh as a check (10 atoms, 972 k-points, spin-polarised): 1.8 min on 4 vCPUs (Intel Xeon).", "r²SCAN single point (10 atoms, 490 k-points, spin-polarised): 20 s on 16 vCPUs (AMD EPYC).", "Together these used 26 vCPU-minutes."]}}